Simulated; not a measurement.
{"formula": "NiIrB", "space_group": "F-43m", "property": "Mössbauer parameters", "of": {"nucleus": "193Ir"}, "method": {"name": "r²SCAN", "program": "dft", "known_error": "In our tests its isomer shifts missed 7 measured ones by 0.12 mm/s on average, of a range of 2.5, but none was in an alloy."}, "notes": ["The parameters are for atoms at rest. They are calculated with harder PAW data than usual. Velocities are for the γ ray of 73 keV.", "The isomer shift is against Ir metal, from the density at the nucleus by a straight line that is fitted to the measured shifts of 7 sites. So few sites make the known error itself unsure, and five of them are complex ions, which we calculated in salts of our own choice.", "The values leave out spin–orbit coupling."], "structure": {"cell": {"a": 5.065}, "sites": [["Ni", "4a", 0, 0, 0], ["Ir", "4b", 0.5, 0.5, 0.5], ["B", "4c", 0.25, 0.25, 0.25]], "relaxed_in": "r²SCAN", "starting_structure": "a calculated one from the Alexandria database"}, "values": {"sites": {"Ir": {"isomer_shift_mm_per_s": 0.51, "quadrupole_splitting_mm_per_s": 0}}}, "ground_state": {"method": "r²SCAN", "program": "dft", "energy_above_hull_meV_per_atom": 2, "magnetic_order": "none"}, "notes_on_the_results": {"notes": ["By Löwdin's projections, Ir's d orbitals hold 7.92 electrons. These counts move charge from anions to cations, so they compare only between sites with like neighbours, and to about 0.03 electron."]}, "run_times": {"this_property": ["r²SCAN single point with electric field gradients, 2 runs (3 atoms, 800 eV cutoff): 46 s (23×23×23 k-mesh) and 80 s (31×31×31 k-mesh) on 4 vCPUs.", "r²SCAN single point (3 atoms, 19×19×19 k-mesh): 12 s on 4 vCPUs (Intel Xeon).", "Together these used 9.2 vCPU-minutes."]}}